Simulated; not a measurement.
{"series": "Wet etching by water, with no further water molecules: Si–SiH₃, with OH or SiH₃ on the centre", "what_changes": "the number of SiH₃ groups on the centre", "about": "These values are gathered from the members' own records, and the series may have further members that aren't given here. A pair of members is compared in the methods that have both. The methods disagree on it if two put it in opposite orders, each by more than any stated margin, and it's otherwise too close to tell if one is within that margin. Signs are counted likewise. A percentage is null where the mean size is within the margin. Agreement between methods doesn't show that they're right.", "quantities": [{"quantity": "the free-energy barrier at 25 °C, in kJ/mol, as the largest rise from the separate reactants, their complex or an intermediate", "methods_and_checks": ["Each cluster is a free molecule, whose name gives the bond that breaks after a dash, or as atoms 1 and 2 of its SMILES, and one step's rate isn't a film's etch rate. The functionals' values are def2-TZVPD single points by PySCF 2.15.1, in SMD water unless another continuum is named, on B3LYP-D4's structures, which a learned potential proposed, and with B3LYP-D4's vibrations. Any CCSD(T) is Psi4 1.11's DLPNO, with MP2's correction to the basis limit and ωB97M-V's solvation. The separate reactants are the cluster alone, and the etchant with its waters, each at 1 mol/L but for water, which is pure. Every method's barrier is along the path whose top is the lowest found by ωB97M-V, though it may start from a minimum beside that path, and every method's highest free energy is on that same path, which needn't be the lowest by the other methods. These calculations missed their check against measurements. ωB97M-V's barriers are 13 kJ/mol (17%) off on average for molecules in water, and order 49 of 53 clearly different pairs rightly, but its differences are about as far off as the measured ones are large. Against films' etch rates it's 27 kJ/mol (30%) off for Si, Ge and their compounds, and 44 (54%) too low for metals' oxides. It orders only 24 of 35 clear pairs of films rightly, and wrongly makes nitride faster than silica in dilute HF, and Ge slower than Si in H₂O₂."], "members": [{"member": "Si(OH)₃–SiH₃", "note": "Direct.", "ωB97M-V": 146.6, "PBE0-D3(BJ)": 148.5, "r²SCAN-D4": 145.4, "LC-ωPBE-D3(BJ)": 163.8, "CCSD(T)": 159.5, "ωB97M-V in C-PCM": 150.4}, {"member": "Si(SiH₃)(OH)₂–SiH₃", "note": "Direct.", "ωB97M-V": 134.9, "PBE0-D3(BJ)": 137.6, "r²SCAN-D4": 135.0, "LC-ωPBE-D3(BJ)": 151.9, "CCSD(T)": 148.3, "ωB97M-V in C-PCM": 138.8}, {"member": "Si(SiH₃)₂(OH)–SiH₃", "note": "Direct. Its record lists a doubt.", "ωB97M-V": 146.4, "PBE0-D3(BJ)": 149.6, "r²SCAN-D4": 149.1, "LC-ωPBE-D3(BJ)": 162.3, "CCSD(T)": 161.0, "ωB97M-V in C-PCM": 149.4}], "agreement": {"margin": 4.0, "all methods": {"on_each_member's_sign": {"agree": 3, "disagree": 0}, "on_each_pair's_order": {"agree": 2, "disagree": 0, "too_close_to_tell": 1}}, "PBE0-D3(BJ) against ωB97M-V": {"on_each_member's_sign": {"agree": 3, "disagree": 0}, "on_each_pair's_order": {"agree": 2, "disagree": 0, "too_close_to_tell": 1}, "mean_difference": 2.6, "mean_absolute_difference_as_percent_of_the_mean_size": 1.8, "mean_absolute_difference_in_changes_between_members_as_percent_of_their_mean_size": 11.1}, "r²SCAN-D4 against ωB97M-V": {"on_each_member's_sign": {"agree": 3, "disagree": 0}, "on_each_pair's_order": {"agree": 2, "disagree": 0, "too_close_to_tell": 1}, "mean_difference": 0.533, "mean_absolute_difference_as_percent_of_the_mean_size": 0.9, "mean_absolute_difference_in_changes_between_members_as_percent_of_their_mean_size": 33.3}, "LC-ωPBE-D3(BJ) against ωB97M-V": {"on_each_member's_sign": {"agree": 3, "disagree": 0}, "on_each_pair's_order": {"agree": 2, "disagree": 0, "too_close_to_tell": 1}, "mean_difference": 16.7, "mean_absolute_difference_as_percent_of_the_mean_size": 11.7, "mean_absolute_difference_in_changes_between_members_as_percent_of_their_mean_size": 11.1}, "CCSD(T) against ωB97M-V": {"on_each_member's_sign": {"agree": 3, "disagree": 0}, "on_each_pair's_order": {"agree": 2, "disagree": 0, "too_close_to_tell": 1}, "mean_difference": 13.6, "mean_absolute_difference_as_percent_of_the_mean_size": 9.6, "mean_absolute_difference_in_changes_between_members_as_percent_of_their_mean_size": 14.5}, "ωB97M-V in C-PCM against ωB97M-V": {"on_each_member's_sign": {"agree": 3, "disagree": 0}, "on_each_pair's_order": {"agree": 2, "disagree": 0, "too_close_to_tell": 1}, "mean_difference": 3.57, "mean_absolute_difference_as_percent_of_the_mean_size": 2.5, "mean_absolute_difference_in_changes_between_members_as_percent_of_their_mean_size": 7.7}}}, {"quantity": "the path's highest free energy above the separate reactants at 25 °C, in kJ/mol", "methods_and_checks": ["Each cluster is a free molecule, whose name gives the bond that breaks after a dash, or as atoms 1 and 2 of its SMILES, and one step's rate isn't a film's etch rate. The functionals' values are def2-TZVPD single points by PySCF 2.15.1, in SMD water unless another continuum is named, on B3LYP-D4's structures, which a learned potential proposed, and with B3LYP-D4's vibrations. Any CCSD(T) is Psi4 1.11's DLPNO, with MP2's correction to the basis limit and ωB97M-V's solvation. The separate reactants are the cluster alone, and the etchant with its waters, each at 1 mol/L but for water, which is pure. Every method's barrier is along the path whose top is the lowest found by ωB97M-V, though it may start from a minimum beside that path, and every method's highest free energy is on that same path, which needn't be the lowest by the other methods. These calculations missed their check against measurements. ωB97M-V's barriers are 13 kJ/mol (17%) off on average for molecules in water, and order 49 of 53 clearly different pairs rightly, but its differences are about as far off as the measured ones are large. Against films' etch rates it's 27 kJ/mol (30%) off for Si, Ge and their compounds, and 44 (54%) too low for metals' oxides. It orders only 24 of 35 clear pairs of films rightly, and wrongly makes nitride faster than silica in dilute HF, and Ge slower than Si in H₂O₂."], "members": [{"member": "Si(OH)₃–SiH₃", "ωB97M-V": 146.6, "PBE0-D3(BJ)": 148.5, "r²SCAN-D4": 145.4, "LC-ωPBE-D3(BJ)": 163.8, "CCSD(T)": 159.5, "ωB97M-V in C-PCM": 150.4}, {"member": "Si(SiH₃)(OH)₂–SiH₃", "ωB97M-V": 134.9, "PBE0-D3(BJ)": 137.6, "r²SCAN-D4": 135.0, "LC-ωPBE-D3(BJ)": 151.9, "CCSD(T)": 148.3, "ωB97M-V in C-PCM": 138.8}, {"member": "Si(SiH₃)₂(OH)–SiH₃", "ωB97M-V": 146.4, "PBE0-D3(BJ)": 149.6, "r²SCAN-D4": 149.1, "LC-ωPBE-D3(BJ)": 162.3, "CCSD(T)": 161.0, "ωB97M-V in C-PCM": 149.4}], "agreement": {"margin": 4.0, "all methods": {"on_each_member's_sign": {"agree": 3, "disagree": 0}, "on_each_pair's_order": {"agree": 2, "disagree": 0, "too_close_to_tell": 1}}, "PBE0-D3(BJ) against ωB97M-V": {"on_each_member's_sign": {"agree": 3, "disagree": 0}, "on_each_pair's_order": {"agree": 2, "disagree": 0, "too_close_to_tell": 1}, "mean_difference": 2.6, "mean_absolute_difference_as_percent_of_the_mean_size": 1.8, "mean_absolute_difference_in_changes_between_members_as_percent_of_their_mean_size": 11.1}, "r²SCAN-D4 against ωB97M-V": {"on_each_member's_sign": {"agree": 3, "disagree": 0}, "on_each_pair's_order": {"agree": 2, "disagree": 0, "too_close_to_tell": 1}, "mean_difference": 0.533, "mean_absolute_difference_as_percent_of_the_mean_size": 0.9, "mean_absolute_difference_in_changes_between_members_as_percent_of_their_mean_size": 33.3}, "LC-ωPBE-D3(BJ) against ωB97M-V": {"on_each_member's_sign": {"agree": 3, "disagree": 0}, "on_each_pair's_order": {"agree": 2, "disagree": 0, "too_close_to_tell": 1}, "mean_difference": 16.7, "mean_absolute_difference_as_percent_of_the_mean_size": 11.7, "mean_absolute_difference_in_changes_between_members_as_percent_of_their_mean_size": 11.1}, "CCSD(T) against ωB97M-V": {"on_each_member's_sign": {"agree": 3, "disagree": 0}, "on_each_pair's_order": {"agree": 2, "disagree": 0, "too_close_to_tell": 1}, "mean_difference": 13.6, "mean_absolute_difference_as_percent_of_the_mean_size": 9.6, "mean_absolute_difference_in_changes_between_members_as_percent_of_their_mean_size": 14.5}, "ωB97M-V in C-PCM against ωB97M-V": {"on_each_member's_sign": {"agree": 3, "disagree": 0}, "on_each_pair's_order": {"agree": 2, "disagree": 0, "too_close_to_tell": 1}, "mean_difference": 3.57, "mean_absolute_difference_as_percent_of_the_mean_size": 2.5, "mean_absolute_difference_in_changes_between_members_as_percent_of_their_mean_size": 7.7}}}, {"quantity": "the free energy of the whole reaction with the neutral reagent, between separate molecules with no explicit water at 25 °C, in kJ/mol", "methods_and_checks": ["Each cluster is a free molecule, whose name gives the bond that breaks after a dash, or as atoms 1 and 2 of its SMILES, and one step's rate isn't a film's etch rate. The functionals' values are def2-TZVPD single points by PySCF 2.15.1, in SMD water unless another continuum is named, on B3LYP-D4's structures, which a learned potential proposed, and with B3LYP-D4's vibrations. Any CCSD(T) is Psi4 1.11's DLPNO, with MP2's correction to the basis limit and ωB97M-V's solvation. The separate reactants are the cluster alone, and the etchant with its waters, each at 1 mol/L but for water, which is pure.", "Against eight measured equilibria, ωB97M-V's net reactions are 28 kJ/mol (109%) too favourable for the four in which HF replaces a borate's OH, and 6 (47%) off on average for the rest."], "members": [{"member": "Si(OH)₃–SiH₃", "ωB97M-V": -129.6, "PBE0-D3(BJ)": -109.9, "r²SCAN-D4": -124.5, "LC-ωPBE-D3(BJ)": -115.9, "CCSD(T)": -125.7, "ωB97M-V in C-PCM": -133.7}, {"member": "Si(SiH₃)(OH)₂–SiH₃", "ωB97M-V": -127.6, "PBE0-D3(BJ)": -106.6, "r²SCAN-D4": -122.2, "LC-ωPBE-D3(BJ)": -113.1, "CCSD(T)": -122.5, "ωB97M-V in C-PCM": -131.7}, {"member": "Si(SiH₃)₂(OH)–SiH₃", "ωB97M-V": -99.7, "PBE0-D3(BJ)": -76.8, "r²SCAN-D4": -91.1, "LC-ωPBE-D3(BJ)": -84.8, "CCSD(T)": -93.1, "ωB97M-V in C-PCM": -104.0}], "agreement": {"margin": 4.0, "all methods": {"on_each_member's_sign": {"agree": 3, "disagree": 0}, "on_each_pair's_order": {"agree": 2, "disagree": 0, "too_close_to_tell": 1}}, "PBE0-D3(BJ) against ωB97M-V": {"on_each_member's_sign": {"agree": 3, "disagree": 0}, "on_each_pair's_order": {"agree": 2, "disagree": 0, "too_close_to_tell": 1}, "mean_difference": 21.2, "mean_absolute_difference_as_percent_of_the_mean_size": 17.8, "mean_absolute_difference_in_changes_between_members_as_percent_of_their_mean_size": 10.7}, "r²SCAN-D4 against ωB97M-V": {"on_each_member's_sign": {"agree": 3, "disagree": 0}, "on_each_pair's_order": {"agree": 2, "disagree": 0, "too_close_to_tell": 1}, "mean_difference": 6.37, "mean_absolute_difference_as_percent_of_the_mean_size": 5.4, "mean_absolute_difference_in_changes_between_members_as_percent_of_their_mean_size": 11.7}, "LC-ωPBE-D3(BJ) against ωB97M-V": {"on_each_member's_sign": {"agree": 3, "disagree": 0}, "on_each_pair's_order": {"agree": 2, "disagree": 0, "too_close_to_tell": 1}, "mean_difference": 14.4, "mean_absolute_difference_as_percent_of_the_mean_size": 12.1, "mean_absolute_difference_in_changes_between_members_as_percent_of_their_mean_size": 4.0}, "CCSD(T) against ωB97M-V": {"on_each_member's_sign": {"agree": 3, "disagree": 0}, "on_each_pair's_order": {"agree": 2, "disagree": 0, "too_close_to_tell": 1}, "mean_difference": 5.2, "mean_absolute_difference_as_percent_of_the_mean_size": 4.4, "mean_absolute_difference_in_changes_between_members_as_percent_of_their_mean_size": 9.0}, "ωB97M-V in C-PCM against ωB97M-V": {"on_each_member's_sign": {"agree": 3, "disagree": 0}, "on_each_pair's_order": {"agree": 2, "disagree": 0, "too_close_to_tell": 1}, "mean_difference": -4.17, "mean_absolute_difference_as_percent_of_the_mean_size": 3.5, "mean_absolute_difference_in_changes_between_members_as_percent_of_their_mean_size": 0.7}}}]}